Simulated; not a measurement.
{"formula": "BaMgRuIn2", "space_group": "P4/mmm", "property": "Bader charges", "method": {"name": "r²SCAN, with Bader's analysis of the density", "program": "our DFT code", "known_error": "In our tests on over 100 crystals, our DFT code's and VASP's mean charges of an element differed by 0.01 e in the median, and by about 0.3 e at most, in perchlorates, where our DFT code's match a calculation with all the electrons."}, "notes": ["A Bader charge is not an oxidation state: in a salt it's usually smaller, and in an alloy it also counts how the atoms share the space.", "Our own script averages the atoms' charges, and gives any maximum of the density on a bond between two like atoms of a non-metal or metalloid to those atoms.", "Electrons between the atoms, as in an electride, count as an atom's unless the density has a maximum there."], "structure": {"cell": {"a": 5.19, "c": 5.112}, "sites": [["Ba", "1a", 0, 0, 0], ["Mg", "1c", 0.5, 0.5, 0], ["Ru", "1d", 0.5, 0.5, 0.5], ["In", "2e", 0, 0.5, 0.5]], "relaxed_in": "r²SCAN", "starting_structure": "a calculated one from the Alexandria database"}, "values": {"mean_charges_e": {"Ba": 1.17, "Mg": 1.28, "Ru": -2.03, "In": -0.21}, "mean_basin_volumes_Å3": {"Ba": 30.3, "Mg": 10.9, "Ru": 35.2, "In": 30.6}}, "ground_state": {"method": "r²SCAN", "program": "our DFT code", "energy_above_hull_meV_per_atom": 103, "magnetic_order": "none"}, "run_times": {"this_property": ["Our DFT code, r²SCAN single point with Bader charges (5 atoms, 640 k-points): 16 s on 4 vCPUs (Intel Xeon)."]}}